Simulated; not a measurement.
{"step": "CH3CH(CH3)OH* → CH3CH(CH2)OH* + H*", "face": "Rh(111)", "about": "Part of a network of reactions for the thermal atomic layer deposition of Rh on itself. The slab was cut from the crystal at rev-vdW-DF2's lattice (a = 3.811 Å), and is 6.6 Å thick, with its lowest 50% of atoms held. In rev-vdW-DF2's tests of this slab with Cl, CO and an adatom, a finer k-mesh than the energies' moved an energy of adsorption by up to 0.01 eV (0.6%), a wider cell (where the site was the same) by 0.04 eV (2.1%), and more held layers by 0.06 eV (3.0%), where the percentages are of those energies' mean size. The clean slab has no moment in rev-vdW-DF2, but r²SCAN+rVV10 has a magnetic state that is 3 meV an atom lower, which isn't used.", "method": "Plane-wave PAW DFT in our DFT code. rev-vdW-DF2 made the structures and vibrations, from starts that learned potentials proposed, and r²SCAN+rVV10, optB88-vdW and RPBE are single points on those structures. optB88-vdW is close kin to rev-vdW-DF2, so their agreement shows little, and RPBE has no dispersion, so it binds large fragments too weakly. A star marks what is adsorbed. Each fragment is alone in its cell on a clean face, where a film that grows is crowded and rough. Energies are electronic, with no zero-point energy unless they say so. The slab is Rh64, with its lowest 32 atoms held, in a cell of 1.01 nm² by 25 Å, with a dipole correction. Its k-mesh is 2×2 shifted for structures and 3×3 shifted for energies, which are extrapolated from a Gaussian smearing of 0.2 eV. Each energy had a search for lower electronic states. rev-vdW-DF2's also tested for a magnet, and the other methods have spin only where it found one. Wavenumbers are with the slab held still, so by the reduced mass the stretch of a bond to one of its atoms is too low, by up to about half where that atom is much the lighter. Reactants and products are each at their lowest found, and apart, from runs that aren't among those timed here. Free molecules and solids were relaxed in rev-vdW-DF2 too, in cells and meshes of their own, and each method has one cutoff for them and the slab. Atoms count as bonded within 1.22 times the sum of their covalent radii plus 0.1 Å, and hollows of different stacking aren't told apart.", "search": "The learned potential PET-MAD began 18 scans and 40 guesses with the bonds half made, and refined the lowest, which it also tried at 24 other places. Another learned potential climbed from 32 copies of the lowest tops. DFT tried 4 of the lowest paths, and a lower one may exist. Moves between sites and conformers are taken to be faster than the step. One calculator jumped between all these structures, which is the likely cause of any warning on its trajectory's energy.", "known_errors": ["Against 15 barriers of small molecules on Ru, Rh, Ir and NiAl, derived from measurements (three are those of functionals that match molecular beams, one of them RPBE), the mean absolute error was 0.41 eV (46% of the mean size) in rev-vdW-DF2, 0.50 (55%) in r²SCAN+rVV10, 0.35 (39%) in optB88-vdW and 0.16 (18%) in RPBE. On average rev-vdW-DF2 put the 7 from the gas 0.56 eV (77%) too low, the 5 splittings on the surface 0.29 eV (31%) too low and the 3 recombinations 0.28 eV (22%) too high. In rev-vdW-DF2, 29 differences between them of over 0.2 eV (0.87 on average) were 58% off, and 86% had the right sign. So rev-vdW-DF2 missed our pass mark (0.2 eV and 25%, with differences under 50% off and 85% right in sign). RPBE met it. Trends between faces are barely tested. No measured case had a halogen, a precursor or a large ligand, or was on Mo or a silicide.", "A random 162 steps were searched again on PET-MAD alone, about three times as hard and from another seed. In rev-vdW-DF2 its top was over 0.1 eV lower (about 14% of a typical barrier) in 24, and that much higher in 11. Only 10 of the lower ones were converged saddles that lead to the products, and those were at most 0.5 eV lower.", "As a test of the program alone, VASP made r²SCAN+rVV10 single points on the same structures for 1099 steps of smaller fragments without spin. Its barriers differed from our DFT code's by a mean 0.004 eV (0.6% of their mean size), and by at most 0.03."], "outcome": "The top is a saddle that was converged on DFT's forces, with a negative curvature along its mode. DFT relaxations from its two sides gave the structures before and after it. Those could stop at 0.05 eV/Å, so either may be a shelf and no true minimum.", "top_above_the_reactants_eV": {"rev-vdW-DF2": 0.68, "r²SCAN+rVV10": 0.63, "optB88-vdW": 0.78, "RPBE": 0.92, "range": "0.29 eV, 39% of their mean size (0.15 eV without RPBE)"}, "top_above_the_free_molecule_eV": {"rev-vdW-DF2": -0.15, "r²SCAN+rVV10": -0.4, "optB88-vdW": -0.11, "RPBE": 0.98, "range": "1.38 eV, 337% of their mean size (0.29 eV without RPBE)", "signs": "differ, but only by RPBE's"}, "reaction_energy_eV": {"rev-vdW-DF2": 0.0, "r²SCAN+rVV10": -0.11, "optB88-vdW": 0.08, "RPBE": 0.27, "range": "0.38 eV, 330% of their mean size (0.19 eV without RPBE)", "signs": "differ"}, "rates": {"about": "By transition-state theory, at kT/h over the highest in free energy of the top and the two sides, with no tunnelling, diffusion or count of equivalent paths. Where two fragments meet, a constant is per site, and is to be multiplied by both coverages. The adsorbate's atoms vibrate harmonically on a rigid slab, with imaginary modes and those under 50 cm⁻¹ raised to that, which understates the entropy of what is loosely bound.", "°C": [200, 300, 400], "forward": {"rev-vdW-DF2_zero_point_change_to_the_top_eV": -0.14, "rev-vdW-DF2_prefactor_over_the_top_at_300_°C_per_s": "1.1e+12", "log10_rate_constant_per_s": {"rev-vdW-DF2": [6.4, 7.4, 8.1], "r²SCAN+rVV10": [6.9, 7.8, 8.5], "optB88-vdW": [5.2, 6.5, 7.3], "RPBE": [3.8, 5.2, 6.3], "range": [3.1, 2.6, 2.2], "range_without_RPBE": [1.7, 1.3, 1.2]}}, "backward": {"rev-vdW-DF2_zero_point_change_to_the_top_eV": -0.01, "rev-vdW-DF2_prefactor_over_the_top_at_300_°C_per_s": "1.2e+13", "log10_rate_constant_per_s": {"rev-vdW-DF2": [5.9, 7.2, 8.1], "r²SCAN+rVV10": [5.4, 6.8, 7.7], "optB88-vdW": [5.7, 7.0, 8.0], "RPBE": [6.2, 7.5, 8.4], "range": [0.8, 0.7, 0.7], "range_without_RPBE": [0.5, 0.4, 0.4]}}, "from_the_gas": {"about": "Of an ideal gas that is trapped at every collision, and then either leaves or takes this step, on 15 sites a nm².", "collisions_per_site_and_s_at_10_Pa": [10000.0, 9500.0, 8700.0], "log10_chance_per_collision": {"rev-vdW-DF2": [-2.0, -2.3, -2.5], "r²SCAN+rVV10": [-0.1, -0.3, -0.7], "optB88-vdW": [-2.3, -2.6, -2.8], "RPBE": [-14.0, -12.2, -11.0], "range": [13.9, 11.9, 10.3], "range_without_RPBE": [2.2, 2.3, 2.1]}}}, "in_rev-vdW-DF2": {"apart": {"CH3CH(CH3)OH*": "O to 1 Rh", "CH3CH(CH2)OH*": "C to 1 Rh; O to 1 Rh", "H*": "H to 3 Rh"}, "along_the_path": {"before": {"eV_against_the_top_on_the_structures_mesh": -0.62, "parting_C7–H8_Å": 1.1, "bonded": "O to 1 Rh"}, "top": {"eV_against_the_top_on_the_structures_mesh": 0.0, "parting_C7–H8_Å": 1.49, "bonded": "C to 1 Rh; H to 1 Rh; O to 1 Rh"}, "after": {"eV_against_the_top_on_the_structures_mesh": -0.58, "parting_C7–H8_Å": 2.49, "bonded": "C to 1 Rh; H to 3 Rh; O to 1 Rh"}}, "at_the_top": {"bonds_to_the_slab_Å": {"C7–Rh(s)": [2.24], "H8–Rh(s)": [1.66], "O11–Rh(s)": [2.22]}, "own_bonds_Å": {"C1–C5": 1.52, "C5–C7": 1.52, "C5–O11": 1.46}, "bader_charge_e": 0.02, "bader_charges_e": {"C1": 0.02, "C5": 0.45, "C7": -0.14, "O11": -1.02}, "work_function_eV": {"clean": 5.43, "with_it": 4.32}, "d_band_centre_of_the_bonded_atoms_when_clean_eV": -1.77, "largest_move_of_a_slab_atom_Å": 0.13, "wavenumbers_cm-1": "909i 46 92 108 130 184 237 260 362 418 466 512 567 717 813 901 953 1028 1048 1105 1153 1236 1290 1337 1357 1380 1438 1441 1727 2902 2931 2944 2968 3012 3030 3512", "structure_Å": "C1 0.00 0.00 4.41; H2 0.11 -0.96 4.94; H3 0.79 0.68 4.76; H4 -0.98 0.42 4.68; C5 0.11 -0.21 2.91; H6 1.11 -0.62 2.65; C7 -0.98 -1.11 2.37; H8 -0.40 -2.03 1.35; H9 -1.98 -0.65 2.43; H10 -1.03 -2.03 2.97; O11 0.11 1.10 2.26; H12 -0.76 1.53 2.41; Rh(s) -1.09 -1.15 0.13; Rh(s) 0.28 1.19 0.05"}}, "notes": ["No barrier was sought between the gas and its adsorbed state."], "run_times": ["a search for a fragment's poses with the learned potential PET-MAD (76 atoms): 473 s on 16 vCPUs (AMD EPYC).", "a search for a step's saddles with the learned potential PET-MAD (76 atoms): 630 s on 16 vCPUs (AMD EPYC).", "rev-vdW-DF2 search for a saddle and its ends in our DFT code, with the learned potential PET-MAD choosing the steps, 2 runs (76 atoms): 446 to 893 s each on 16 vCPUs (AMD EPYC).", "rev-vdW-DF2 relaxation of a slab in our DFT code (64 atoms): 27 s on 16 vCPUs (AMD EPYC).", "rev-vdW-DF2 single point on a slab in our DFT code, with a search for lower electronic states, 3 runs (64 to 76 atoms): 18 to 386 s each on 16 vCPUs (AMD EPYC).", "r²SCAN+rVV10 single point on a slab in our DFT code, with a search for lower electronic states, 2 runs (64 to 76 atoms): 101 to 195 s each on 16 vCPUs (AMD EPYC).", "optB88-vdW single point on a slab in our DFT code, with a search for lower electronic states, 2 runs (64 to 76 atoms): 40 to 93 s each on 16 vCPUs (AMD EPYC).", "RPBE single point on a slab in our DFT code, with a search for lower electronic states, 2 runs (64 to 76 atoms): 29 to 62 s each on 16 vCPUs (AMD EPYC).", "searches for saddles and their ends with a learned potential, and not DFT (76 atoms): 23 s on one shared H100.", "rev-vdW-DF2 force constants of an adsorbate by finite differences in our DFT code, 2 runs (76 atoms): 628 to 755 s each on 16 vCPUs (AMD EPYC)."]}